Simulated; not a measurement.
{"formula": "RbMgMoCl6", "space_group": "P312", "property": "electric field gradients and quadrupole couplings", "method": {"name": "r²SCAN+U+rVV10 (U = 2.7 eV on Mo)", "program": "dft", "known_error": "In our tests on 74 crystals, none a known magnet or with a U, 83 quadrupole couplings lay typically 10% from the measured ones, but small ones can be far off, and in four salts with nearly degenerate d orbitals Fe's Mössbauer splittings were mostly 1.6 to 3 times too large."}, "notes": ["The gradients are for atoms at rest. Vzz is the tensor's principal value of largest size. A coupling is the size of eQVzz/h, for the isotope's tabulated quadrupole moment Q (Stone, IAEA, INDC(NDS)-0833, 2021).", "The gradients are those of the magnetic state, whose order, uneven filling of the orbitals or slight distortion can give a site a gradient or an asymmetry that the structure's symmetry forbids. Where it makes a site's atoms differ, the largest is given. An NQR line leaves out the hyperfine field of that order, which would split it.", "The remaining notes are on the crystal's structure and ground state.", "r²SCAN+U+rVV10 can choose the wrong magnetic order, or give one to a crystal that really has none."], "caution": "Some of these results are doubtful; see the notes after them.", "structure": {"cell": {"a": 6.407, "c": 7.309}, "sites": [["Rb", "1a", 0, 0, 0], ["Mg", "1d", "1/3", "2/3", 0.5], ["Mo", "1f", "2/3", "1/3", 0.5], ["Cl", "6l", 0.3644, 0.0028, 0.6929]], "relaxed_in": "r²SCAN+U+rVV10 (U = 2.7 eV on Mo)", "starting_structure": "a calculated one from the Alexandria database"}, "values": {"sites": {"Rb": {"Vzz_1e21_V_per_m2": -3.75, "asymmetry": 0.0, "isotope": "87Rb", "quadrupole_coupling_size_MHz": 12.1, "highest_NQR_line_MHz": 6.05}, "Mg": {"Vzz_1e21_V_per_m2": 0.095, "asymmetry": 0.0, "isotope": "25Mg", "quadrupole_coupling_size_MHz": 0.459, "highest_NQR_line_MHz": 0.138}, "Mo": {"Vzz_1e21_V_per_m2": 0.43, "asymmetry": 0.0, "isotope": "95Mo", "quadrupole_coupling_size_MHz": 0.23, "highest_NQR_line_MHz": 0.069}, "Cl": {"Vzz_1e21_V_per_m2": 9.28, "asymmetry": 0.85, "Vzz_axis": "towards a neighbouring Mo", "isotope": "35Cl", "quadrupole_coupling_size_MHz": 18.3, "highest_NQR_line_MHz": 10.2}}}, "ground_state": {"method": "r²SCAN+U+rVV10", "program": "dft", "energy_above_hull_meV_per_atom": 14, "magnetic_order": "ferromagnetic", "kind_of_order_is_decided_in_this_method": false}, "notes_on_the_results": {"notes": ["By Löwdin's projections, Cl's p orbital along the axis of Vzz holds 1.75 electrons, and the two across it 1.93 each on average. These counts move charge from anions to cations, so they compare only between sites with like neighbours, and to about 0.03 electron. In our tests an imbalance of under 0.2 electron followed the gradient poorly.", "Where the asymmetry is near 1, Vzz's sign and axis say little.", "The remaining notes are on the crystal's structure and ground state.", "The magnetic order is undecided, since the lowest states are too close to rank with confidence.", "The gap depends on the order: in r²SCAN+U+rVV10 and on the same k-points, another state, with opposed spins and no net moment, has a gap that is 0.09 eV wider.", "The gap in r²SCAN+U+rVV10 may be too narrow, but a U on Mo or W can also open a gap in a crystal that is really a metal."]}, "run_times": {"this_property": ["r²SCAN+U+rVV10 single point with electric field gradients (9 atoms, 192 k-points, spin-polarised): 15 s on 16 vCPUs (Intel Xeon).", "r²SCAN+U+rVV10 single point (9 atoms, 192 k-points, spin-polarised): 37 s on 16 vCPUs (Intel Xeon).", "Together these used 14 vCPU-minutes."]}}